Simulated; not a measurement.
{"formula": "Zr5Pb3Se", "space_group": "P6_3/mcm", "property": "plasma frequency and Fermi velocity", "method": {"name": "r²SCAN", "program": "The DFT code and BoltzTraP2 26.3.1", "known_error": "In our tests on 28 metals, its plasma frequencies missed the measured ones by 13% in the median and were mostly too high, most of all in the magnets Fe and FeSn, at 1.7 and 2.6 times the measured."}, "notes": ["BoltzTraP2 interpolated the bands from 297 irreducible k-points. The sums over the Fermi surface are at 300 K, without spin–orbit coupling. The plasma frequency is Drude's, unscreened. All electrons are taken to have one mean free path λ, which isn't calculated. Correlations that make electrons heavier are left out."], "structure": {"cell": {"a": 8.714, "c": 6.119}, "sites": [["Zr", "4d", "1/3", "2/3", 0], ["Zr", "6g", 0.261, 0, 0.25], ["Pb", "6g", 0.605, 0, 0.25], ["Se", "2b", 0, 0, 0]], "relaxed_in": "r²SCAN", "starting_structure": "a calculated one from the Open Quantum Materials Database"}, "values": {"plasma_frequency_eV": 2.24, "rms_fermi_velocity_1e5_m_per_s": 3.53, "resistivity_times_mean_free_path_1e-16_ohm_m2": 37.8, "lowest_plasma_frequency_eV": 1.97, "highest_plasma_frequency_eV": 2.71, "resistivity_times_mean_free_path_along_best_axis_1e-16_ohm_m2": 27.2, "resistivity_times_mean_free_path_along_worst_axis_1e-16_ohm_m2": 47.0}, "ground_state": {"method": "r²SCAN", "program": "dft", "energy_above_hull_meV_per_atom": 0, "magnetic_order": "none"}, "notes_on_the_results": {"notes": ["The plasma frequency is 1.97 eV in the ab plane and 2.71 along c, with a root mean square of 2.24. On their own k-mesh, these sums have 0.35 states per eV and atom at the Fermi level.", "The resistivity times λ is 47.0 × 10⁻¹⁶ Ω m² in the ab plane and 27.2 along c, with a harmonic mean of 37.8."]}, "run_times": {"this_property": ["r²SCAN single point with band energies, 7 runs (18 atoms, 175 k-points): from 11 s (bands at 30 k-points) to 60 s (bands at 320 k-points) on 16 vCPUs (AMD EPYC), summing to 4.1 min.", "BoltzTraP2, band interpolation and Boltzmann transport, 4 runs (18 atoms, 9 bands): from 2 s (30 irreducible k-points) to 4 s (297 irreducible k-points) on 4 vCPUs (AMD EPYC), summing to 11 s.", "Together these used 66 vCPU-minutes."]}}